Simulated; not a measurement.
{"formula": "Sc2ZrZn3", "space_group": "P-3m1", "property": "Bader charges", "method": {"name": "r²SCAN, with Bader's analysis of the density", "program": "our DFT code", "known_error": "In our tests on over 100 crystals, our DFT code's and VASP's mean charges of an element differed by 0.01 e in the median, and by about 0.3 e at most, in perchlorates, where our DFT code's match a calculation with all the electrons."}, "notes": ["A Bader charge is not an oxidation state: in a salt it's usually smaller, and in an alloy it also counts how the atoms share the space.", "Our own script averages the atoms' charges, and gives any maximum of the density on a bond between two like atoms of a non-metal or metalloid to those atoms.", "Electrons between the atoms, as in an electride, count as an atom's unless the density has a maximum there."], "caution": "The crystal's structure or ground state is in some doubt; see the notes after the results.", "values": {"mean_charges_e": {"Sc": 1.44, "Zr": 1.07, "Zn": -1.32}, "mean_basin_volumes_Å3": {"Sc": 12.2, "Zr": 17.8, "Zn": 22.8}}, "structure": {"cell": {"a": 4.701, "c": 5.779}, "sites": [["Sc", "2d", "1/3", "2/3", 0.334], ["Zr", "1a", 0, 0, 0], ["Zn", "1b", 0, 0, 0.5], ["Zn", "2d", "1/3", "2/3", 0.8316]], "relaxed_in": "r²SCAN", "starting_structure": "a calculated one from the Alexandria database"}, "ground_state": {"method": "r²SCAN", "program": "our DFT code", "energy_above_hull_meV_per_atom": 17, "magnetic_order": "antiferromagnetic"}, "notes_on_the_results": {"notes": ["The remaining notes are on the crystal's structure and ground state.", "Another structure of this formula, one from Alexandria in space group P4/mmm, lies 10 meV per atom below the crystal.", "DFT often gives a metal weak moments that the real one lacks, so this one's may not be real.", "In its magnetic order, a distortion strains the crystal by up to 0.4%, which is averaged out in the structure that is given."]}, "run_times": {"this_property": ["Our DFT code, r²SCAN single point with Bader charges (12 atoms, 540 k-points, spin-polarised): 30 s on 16 vCPUs (AMD EPYC)."]}}